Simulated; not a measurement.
{"formula": "AgScF4", "space_group": "P2_1/c", "property": "band gap", "method": {"name": "HSE06, without phonons or spin–orbit coupling, but for the values that name the coupling", "program": "dft"}, "notes": ["Coordinates of k are in the reciprocal axes of the conventional cell."], "values": {"band_gap_eV": 4.25, "gap_type": "indirect", "valence_top_at": "zone-boundary point k = (0.5, 0, 0)", "conduction_bottom_at": "Γ", "least_direct_gap_eV": 4.38, "least_direct_gap_at": "Γ", "band_gap_with_spin_orbit_eV": 4.2}, "structure": {"cell": {"a": 5.923, "b": 5.212, "c": 5.621, "beta": 99.41}, "sites": [["Ag", "2a", 0, 0, 0], ["Sc", "2d", 0.5, 0, 0.5], ["F", "4e", 0.1905, 0.1426, 0.3977], ["F", "4e", 0.3978, 0.6931, 0.2809]], "relaxed_in": "r²SCAN", "starting_structure": "a calculated one from the Open Quantum Materials Database"}, "ground_state": {"method": "r²SCAN", "program": "dft", "energy_above_hull_meV_per_atom": 25, "band_gap_eV": 2.74, "magnetic_order": "none"}, "notes_on_the_results": {"notes": ["The gap with spin–orbit coupling is HSE06's, less the 0.05 eV that the coupling takes from the gap in r²SCAN on this structure."], "on_the_method": {"known_error": "In our tests on ten ionic halides to which it gave 4 to 6 eV, HSE06 was 1.1 to 2.6 eV narrower than the measured band gap."}}, "run_times": {"this_property": ["HSE06 single point with band energies (12 atoms, 54 k-points, bands at 6 k-points): 17 s on 16 vCPUs (AMD EPYC).", "r²SCAN+SOC single point with band energies (12 atoms, 54 k-points, with a search for the band edges over many further k-points): 10 s on 16 vCPUs (AMD EPYC).", "Together these used 7.2 vCPU-minutes.", "Of these, the runs added for a study of the band edges with spin–orbit coupling (methods run: r²SCAN+SOC) used 2.7 vCPU-minutes.", "A calculation may also rest on runs that weren't added for it."]}}